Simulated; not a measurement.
{"material": "amorphous SiO₂/largely crystalline HfO₂ with an oxide layer of 75% W and 25% Sr", "family": "dipole layers between amorphous silica and largely crystalline hafnia", "design": {"dopant": "W", "codopant": "Sr", "share": 25}, "added_cations_1e14_per_cm2": {"Sr": 1.81, "W": 5.44}, "method": "Learned potentials made this structure. NEP89 quenched the two films, and PET-MAD relaxed them, and then, with every mass set to 25 u, melted the middle of the stack at 5000 K, held it at 3200 K for 4.5 ps, cooled it to 1400 K in 9 ps and then to 100 K, and relaxed it. r²SCAN at 500 eV (PAW, Γ point, dipole correction) then relaxed it for up to 12 steps, towards 0.12 eV/Å. Atoms tagged 0 stayed where the potentials put them, and those tagged 2 moved as one body. The undoped stacks' and crystalline oxides' values were calculated beforehand in the DFT code, with the same PAW files. A threshold shift is the vacuum step of a blank, which is the same stack with a layer of HfO₂, less this stack's.", "check_against_measurements": "This method missed its check: for six elements, differences between mean shifts were 0.32 V off, where 0.25 was allowed and predicting no change gives 0.44. That supports a large change's direction, and not its size. The other quantities are unchecked. Measured with Sr alone, in other stacks: the most negative of five caps of unknown dose (Kirsch et al., Applied Physics Letters, 2008), whose shifts were 0.25 to 0.6 V in size (Sivasubramani et al., VLSI Symposium 2007). No measured shift was compared for W.", "limits": "There is no silicon channel, gate metal or fixed charge, and the layer was put at the interface by hand. The potentials have no explicit long-range electrostatics. PET-MAD's energies favour large dipoles more than r²SCAN's do, so it probably exaggerates differences between layers. The slab's free faces can set its gap. The melt's height is fixed by an assumed volume for each oxide, which the added thickness mostly repeats.", "note": "This is one small glass. Its step scatters from glass to glass by 0.6 to 1.2 V, depending on the layer, so only the mean of many is a prediction. A state's shares are as the DFT code divides it among the atoms, and another division would give other shares.", "zero_of_the_shifts": "The blank only adds HfO₂ to HfO₂, which should shift nothing, yet its vacuum step lies 0.26 ± 0.05 V from that of the stack with no layer, for an unknown cause. So the zero of these shifts is unsure by about that much, and those from the blank were mostly more negative than the measured ones.", "threshold_shift_of_all_cells_V": {"mean": -0.501, "standard_error": 0.077, "cells": 128, "mean_from_the_stack_with_no_layer": -0.236}, "r2SCAN": {"vacuum_step_hafnia_less_silica_eV": -1.203, "slab_gap_eV": 2.958, "highest_filled_state_shares": {"O": 0.95, "Si": 0.0, "Hf": 0.05, "Sr": 0.0, "W": 0.0}, "lowest_empty_state_shares": {"O": 0.38, "Si": 0.01, "Hf": 0.02, "Sr": 0.0, "W": 0.59}, "threshold_shift_V": 0.101, "largest_force_left_eV_per_angstrom": 0.244, "dopants": {"Sr": {"effective_coordination_number": 5.93, "oxygen_bond_angstrom": 2.604, "share_of_its_oxygens_on_Si": 0.8, "share_of_its_oxygens_on_Hf": 0.0}, "W": {"effective_coordination_number": 4.24, "oxygen_bond_angstrom": 1.821, "share_of_its_oxygens_on_Si": 0.13, "share_of_its_oxygens_on_Hf": 0.48}}, "Si_O_Si_bridges": 46, "oxygens_on_one_Si": 5, "O_O_bonds": 0}, "structure_from_the_learned_potentials": {"cell_angstrom": [10.5, 10.5, 30.0], "elements": "O Si O Si O O Si Si O Si O Si O O O O Si O O O O Si Si O O O Si O O O O O Si O O O O Si O O O O Si O O Si Si Si O O O Si O O Si O O O O O O Si Si O O O O O Si Si Si Si O O O O O Hf O Hf O Hf O O O O Hf O O O Hf O O O Hf Hf O O O O O Hf O O O Hf O O O O O Hf Hf Hf Hf Hf Hf O O Hf O O O O Hf Hf O Hf O O Hf O Hf O O O O Hf Hf Hf O O O O O O O Sr O O W O O O W O O O O W W O O O Sr W O O W O O O", "tags": "1100011110000011101010000110011010101000100101000000110010011111111111001212111211112212122112111112212212221221121221222122121222221111221212111111111111111111111111111111", "positions_angstrom": [[3.616, 3.222, 14.806], [6.995, 2.483, 11.137], [5.775, 4.204, 5.424], [0.482, 7.724, 6.067], [7.397, 4.171, 7.434], [2.56, 3.617, 9.866], [5.638, 0.009, 10.663], [5.472, 8.036, 12.123], [6.9, 3.703, 12.154], [7.151, 4.893, 5.987], [1.87, 5.605, 8.303], [2.647, 4.184, 8.313], [4.549, 8.046, 6.325], [10.038, 4.964, 7.299], [7.032, 2.731, 9.523], [6.343, 5.431, 10.591], [6.14, 6.761, 9.747], [0.224, 9.252, 5.523], [7.519, 7.677, 9.645], [6.677, 8.81, 7.438], [5.701, 1.504, 11.26], [1.114, 0.074, 5.975], [10.056, 5.0, 5.667], [2.691, 8.866, 8.228], [0.391, 0.531, 7.344], [0.66, 5.381, 12.016], [2.173, 2.322, 10.875], [0.072, 7.45, 7.643], [1.223, 1.496, 5.194], [10.151, 6.113, 9.802], [0.672, 2.169, 11.511], [8.544, 4.627, 5.163], [2.817, 9.821, 9.679], [0.797, 4.043, 5.187], [2.863, 2.801, 12.31], [3.434, 2.932, 5.478], [6.977, 10.221, 9.773], [5.918, 7.465, 6.956], [4.088, 4.281, 7.577], [10.306, 6.548, 5.185], [4.232, 7.486, 13.031], [8.363, 1.619, 7.529], [0.286, 5.98, 8.323], [9.516, 3.731, 10.412], [2.669, 10.062, 6.029], [6.89, 5.375, 12.17], [9.507, 0.617, 8.151], [7.537, 9.067, 8.784], [5.611, 6.534, 8.248], [2.092, 7.518, 6.015], [8.942, 9.605, 8.256], [4.738, 3.371, 6.381], [8.388, 1.698, 11.578], [9.916, 1.185, 9.572], [7.131, 2.637, 7.918], [1.788, 3.089, 7.441], [8.58, 5.627, 12.036], [5.706, 2.26, 7.151], [6.842, 6.506, 6.019], [2.182, 6.061, 17.626], [4.438, 10.082, 9.704], [9.733, 2.172, 10.806], [4.395, 6.102, 13.898], [4.978, 7.551, 10.598], [5.78, 5.384, 13.506], [2.096, 8.92, 10.751], [6.85, 7.23, 12.372], [2.445, 0.968, 10.013], [2.588, 3.711, 13.634], [9.883, 5.131, 11.14], [1.808, 2.898, 5.803], [3.081, 8.616, 6.663], [1.727, 8.485, 16.37], [2.161, 8.884, 24.833], [0.423, 4.744, 19.498], [5.661, 8.882, 24.829], [7.542, 7.886, 18.909], [0.385, 6.521, 20.629], [8.642, 2.337, 17.986], [3.912, 2.484, 24.395], [4.248, 3.079, 20.186], [3.764, 1.184, 20.609], [10.129, 7.235, 18.826], [10.436, 6.041, 15.709], [3.914, 3.954, 23.004], [7.414, 3.952, 23.013], [5.605, 4.194, 19.319], [2.17, 6.441, 24.778], [5.508, 7.942, 20.552], [0.411, 3.957, 23.016], [7.411, 2.48, 24.4], [7.423, 5.436, 18.978], [5.711, 0.319, 21.106], [9.161, 6.44, 24.784], [3.772, 6.784, 20.754], [0.503, 1.034, 20.584], [3.831, 3.602, 17.618], [9.162, 7.828, 21.016], [2.272, 5.186, 21.126], [2.165, 3.632, 24.825], [7.415, 1.227, 22.813], [5.723, 9.429, 19.143], [3.92, 6.482, 22.819], [0.404, 1.231, 22.818], [2.041, 7.655, 20.483], [5.664, 5.071, 23.301], [0.409, 9.202, 23.019], [7.414, 6.48, 22.822], [7.526, 10.439, 19.244], [3.91, 9.202, 23.012], [9.159, 3.631, 24.833], [8.994, 3.974, 19.424], [2.374, 4.148, 19.208], [3.913, 7.733, 24.406], [8.655, 6.697, 17.555], [0.411, 7.735, 24.413], [9.161, 5.072, 23.309], [2.189, 0.075, 21.247], [5.663, 1.188, 24.765], [7.412, 7.732, 24.409], [3.91, 1.227, 22.813], [9.185, 10.449, 21.198], [7.414, 9.199, 23.015], [5.663, 6.438, 24.779], [9.208, 9.136, 19.437], [0.41, 2.484, 24.403], [1.918, 2.292, 19.853], [5.662, 10.316, 23.296], [0.414, 6.483, 22.827], [9.159, 8.883, 24.837], [2.16, 10.319, 23.302], [5.659, 3.63, 24.826], [7.375, 6.711, 20.692], [5.675, 9.611, 12.013], [9.2, 4.734, 17.389], [8.982, 5.27, 21.105], [2.16, 1.192, 24.77], [9.16, 10.32, 23.303], [7.61, 1.28, 20.746], [2.164, 5.073, 23.303], [4.38, 1.077, 16.396], [9.158, 1.189, 24.776], [9.474, 2.395, 20.564], [5.774, 5.358, 21.134], [6.241, 2.994, 17.567], [1.138, 3.798, 14.407], [7.099, 3.091, 20.136], [9.227, 8.058, 12.424], [6.197, 9.421, 17.152], [4.2, 0.137, 19.04], [7.766, 2.313, 16.427], [7.381, 7.214, 16.023], [8.758, 9.196, 14.553], [5.995, 9.009, 14.49], [3.033, 7.327, 16.833], [4.04, 5.541, 19.224], [4.067, 6.51, 15.464], [1.148, 3.737, 17.169], [6.316, 2.847, 15.247], [7.187, 9.011, 15.707], [0.059, 4.294, 15.921], [3.127, 5.237, 13.327], [0.364, 0.32, 15.485], [9.109, 3.124, 15.411], [2.455, 6.664, 11.158], [4.682, 2.73, 16.245], [9.32, 8.722, 16.957], [0.207, 10.346, 19.08], [0.031, 9.156, 15.479], [4.083, 8.052, 18.029], [7.715, 0.618, 16.013], [0.581, 8.462, 13.938]]}, "structure_after_r2SCAN": {"cell_angstrom": [10.5, 10.5, 30.0], "elements": "O Si O Si O O Si Si O Si O Si O O O O Si O O O O Si Si O O O Si O O O O O Si O O O O Si O O O O Si O O Si Si Si O O O Si O O Si O O O O O O Si Si O O O O O Si Si Si Si O O O O O Hf O Hf O Hf O O O O Hf O O O Hf O O O Hf Hf O O O O O Hf O O O Hf O O O O O Hf Hf Hf Hf Hf Hf O O Hf O O O O Hf Hf O Hf O O Hf O Hf O O O O Hf Hf Hf O O O O O O O Sr O O W O O O W O O O O W W O O O Sr W O O W O O O", "tags": "1100011110000011101010000110011010101000100101000000110010011111111111001212111211112212122112111112212212221221121221222122121222221111221212111111111111111111111111111111", "positions_angstrom": [[4.504, 2.502, 14.322], [7.123, 2.28, 11.114], [5.775, 4.204, 5.424], [0.482, 7.724, 6.067], [7.397, 4.171, 7.434], [2.638, 3.488, 9.791], [5.658, -0.211, 10.867], [6.035, 7.809, 12.352], [7.059, 3.563, 12.016], [7.151, 4.893, 5.987], [1.87, 5.605, 8.303], [2.647, 4.184, 8.313], [4.549, 8.046, 6.325], [10.038, 4.964, 7.299], [7.05, 2.57, 9.516], [6.792, 5.295, 10.407], [6.332, 6.663, 9.726], [0.224, 9.252, 5.523], [7.66, 7.632, 9.513], [6.677, 8.81, 7.438], [5.858, 1.299, 11.39], [1.114, 0.074, 5.975], [10.056, 5.0, 5.667], [2.691, 8.866, 8.228], [0.391, 0.531, 7.344], [1.108, 5.229, 11.693], [2.322, 2.13, 10.682], [0.072, 7.45, 7.643], [1.223, 1.496, 5.194], [10.135, 6.061, 9.792], [0.887, 2.011, 11.478], [8.544, 4.627, 5.163], [2.71, 9.676, 9.704], [0.797, 4.043, 5.187], [3.338, 2.302, 11.945], [3.434, 2.932, 5.478], [6.858, 10.122, 9.773], [5.918, 7.465, 6.956], [4.088, 4.281, 7.577], [10.306, 6.548, 5.185], [4.772, 7.129, 13.213], [8.363, 1.619, 7.529], [0.286, 5.98, 8.323], [9.831, 3.563, 10.233], [2.669, 10.062, 6.029], [7.369, 5.206, 12.004], [9.507, 0.617, 8.151], [7.537, 9.067, 8.784], [5.611, 6.534, 8.248], [2.092, 7.518, 6.015], [8.942, 9.605, 8.256], [4.738, 3.371, 6.381], [8.576, 1.61, 11.566], [9.999, 1.001, 9.602], [7.131, 2.637, 7.918], [1.788, 3.089, 7.441], [9.035, 5.257, 12.067], [5.706, 2.26, 7.151], [6.842, 6.506, 6.019], [2.91, 5.067, 17.533], [4.286, 9.803, 10.195], [9.926, 2.046, 10.79], [5.03, 5.635, 13.821], [5.306, 7.354, 10.806], [6.527, 5.252, 13.507], [1.767, 8.799, 10.666], [7.429, 7.012, 12.096], [2.409, 0.817, 9.734], [3.411, 3.142, 13.307], [10.228, 4.925, 11.02], [1.808, 2.898, 5.803], [3.081, 8.616, 6.663], [2.446, 7.535, 16.229], [3.155, 7.74, 24.387], [1.358, 3.587, 19.118], [6.655, 7.738, 24.383], [8.441, 6.826, 18.519], [1.327, 5.407, 20.186], [9.521, 1.259, 17.527], [4.906, 1.341, 23.95], [5.173, 2.026, 19.726], [4.732, 0.123, 20.166], [11.02, 6.126, 18.37], [11.138, 5.188, 15.498], [4.908, 2.81, 22.559], [8.407, 2.809, 22.568], [6.577, 3.128, 18.905], [3.164, 5.297, 24.332], [6.492, 6.844, 20.221], [1.405, 2.813, 22.571], [8.405, 1.336, 23.954], [8.35, 4.372, 18.58], [6.693, -0.821, 20.668], [10.155, 5.296, 24.339], [4.736, 5.696, 20.31], [1.497, -0.112, 20.136], [4.671, 2.55, 17.12], [10.135, 6.71, 20.578], [3.28, 4.072, 20.667], [3.159, 2.489, 24.379], [8.409, 0.084, 22.368], [6.69, 8.377, 18.828], [4.914, 5.338, 22.373], [1.398, 0.087, 22.373], [2.969, 6.547, 20.123], [6.658, 3.928, 22.856], [1.403, 8.059, 22.574], [8.408, 5.337, 22.377], [8.503, 9.375, 18.806], [4.904, 8.058, 22.567], [10.153, 2.488, 24.387], [9.936, 2.879, 19.027], [3.339, 3.043, 18.796], [4.907, 6.59, 23.96], [9.535, 5.644, 17.119], [1.405, 6.592, 23.967], [10.155, 3.929, 22.863], [3.191, -1.041, 20.79], [6.656, 0.045, 24.319], [8.405, 6.589, 23.964], [4.904, 0.084, 22.368], [10.172, 9.324, 20.752], [8.407, 8.056, 22.569], [6.657, 5.294, 24.333], [10.155, 8.049, 18.988], [1.404, 1.341, 23.957], [2.879, 1.169, 19.397], [6.656, 9.172, 22.85], [1.407, 5.339, 22.382], [10.153, 7.74, 24.391], [3.154, 9.176, 22.856], [6.653, 2.486, 24.38], [8.321, 5.629, 20.283], [5.968, 9.402, 12.187], [10.009, 3.643, 16.999], [9.94, 4.149, 20.682], [3.154, 0.049, 24.324], [10.154, 9.176, 22.857], [8.609, 0.183, 20.315], [3.158, 3.929, 22.857], [5.235, 0.166, 15.727], [10.151, 0.046, 24.33], [10.444, 1.251, 20.077], [6.735, 4.241, 20.708], [7.114, 1.983, 17.102], [1.962, 3.214, 14.046], [8.046, 1.976, 19.708], [9.985, 7.882, 11.774], [7.068, 8.358, 16.803], [5.243, -0.828, 18.575], [8.65, 1.33, 15.985], [8.227, 6.24, 15.602], [9.649, 8.254, 14.192], [6.854, 8.202, 14.14], [3.721, 6.412, 16.829], [5.038, 4.484, 18.745], [4.696, 5.698, 15.427], [1.996, 2.779, 16.715], [7.24, 1.975, 14.783], [8.073, 8.033, 15.366], [0.857, 3.398, 15.561], [3.909, 4.698, 13.08], [1.192, -0.618, 15.21], [10.04, 2.118, 14.974], [2.854, 6.778, 11.565], [5.57, 1.82, 15.71], [10.088, 7.764, 16.599], [1.202, 9.194, 18.635], [0.868, 8.221, 15.146], [4.826, 7.092, 18.014], [8.523, -0.366, 15.565], [1.553, 7.63, 13.616]]}, "run_times": ["melt and quench of 2 cells with the learned potential PET-MAD, 64 runs (172 atoms): 2,326 to 5,954 s each on 4 vCPUs (AMD EPYC, Intel Xeon).", "r²SCAN relaxation, 128 runs (172 atoms): 147 to 1,812 s each on 16 vCPUs (AMD EPYC, Intel Xeon).", "HSE06 single point, 4 runs (172 atoms): 486 to 867 s each on 16 vCPUs (AMD EPYC, Intel Xeon)."]}